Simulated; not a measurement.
{"film": "amorphous In–Ga–Zn oxide (In:Ga:Zn = 1:3:2)", "defect": "one added H", "method": "Plane-wave PAW DFT in VASP 6.6.1, with the potentials In_d, Ga_d_GW, Zn, O and H, at 450 eV, in a periodic amorphous cell of about 72 metal atoms, made self-consistent at the one k-point (¼, ¼, ¼). Each run begins with a rough one in PBEsol, which in a charged cell gives a BRMIX warning, as it starts from neutral atoms. Every run is a single point at a structure that r²SCAN relaxed in our DFT code, in a cell that a learned potential had quenched. A defect's structure is a minimum from a search about one site. It needn't be the lowest there, nor its charge the stable one. The cell has one defect for about 100 O, and a uniform background cancels any charge. Its O are matched to the perfect film's by the least movement, which also names any vacant site, and a distance from the defect is from the nearest of that site and its H. r²SCAN and LAK are meta-GGAs, and HSE06 is a screened hybrid. A shift is a core electron's binding energy, as XPS sees it, less its element's mean in the perfect cell. An initial-state shift has no hole, and is that of the depth of r²SCAN's 1s level, for the metals too. A shift with the hole comes from the cost in total energy of taking an electron from one atom's O 1s, In 3d, Ga 2p or Zn 2p shell and out of the cell, while the valence electrons relax, without spin, and the atoms and the other core electrons are held. That cost less the 1s level's depth is set against its mean over eight O, or two atoms of that metal, drawn at random from the perfect cell, and the difference is added to the initial-state shift. A defect's cell is aligned with the perfect one on the levels of the half of the atoms that lie furthest from the defect. The atoms described are any hydroxyl's O, the nearest metal to any H on metal and, where electrons are trapped, the nearby metal or pair of metals whose spheres gain most s electrons in r²SCAN. Beside an H, those must also match the metals that hold the electrons in our DFT code. If that leaves no O or no metal, the most changed one is added, which is that within 4 Å whose 1s level the defect moves most, up or down. In, Ga and Zn count as bonded to O within 2.65, 2.35 and 2.5 Å, and to H within 2.45, 2.2 and 2.25, and H to O within 1.3.", "film's_making": "The film is modelled by 8 cubic, periodic and stoichiometric cells of 168 atoms, with no surface and no hydrogen of their own. A learned potential cooled each from a melt, at 10 K/ps from 1,900 to 700 K, at no pressure. r²SCAN relaxed the cells to zero pressure, though a cube keeps a shear stress of about 1 GPa, and aged them: it put a vacancy (neutral, and +2) or a proton at each O, or a hydride beside each metal atom, relaxed, undid that and relaxed again, and kept any form that was over 0.04 eV lower with no O–O or metal–metal bond. A wider search can still find lower ones. A sputtered or ALD film isn't made so, and its structure may differ.", "known_errors": "An initial-state shift can have the wrong sign beside a defect: in our first 450 or so defects, r²SCAN's hole added 0.4 to 1.0 eV at a hydroxyl, and took 0.3 to 1.0 eV from a metal with trapped electrons, 0.2 ± 0.1 from a hydride's metal and 0.1 ± 0.2 from an O beside a vacancy. Beside a charged defect that was alone, with no free carriers, the shifts would be roughly 0.2 eV higher for each positive charge and lower for each negative one, which can be 100% of them, and that isn't added. The few drawn atoms leave the zero of the shifts with a hole unsure by about 0.04 eV, or 8% of a shift of 0.5 eV. In five defects' cells, a cutoff of 600 eV or four k-points moved r²SCAN's shifts by at most 0.01 eV, or 2% of their mean size. Between gases, such shifts were within about 5% of those of PySCF with all electrons, though each metal had only two or three gases. No larger cell was tried, and no second code has repeated a film.", "lab_check": "Against hydroxyls' measured O 1s shifts in eight crystalline hydroxides and oxyhydroxides, r²SCAN's were 14% (0.16 eV) off on average, mostly too small, which passes our bar of 25%. LAK's and HSE06's were 12% off. In amorphous InGaZnO₄, ZnGa₂O₄ and ZnAl₂O₄, seven separations of O 1s from a metal's line, less the same in that metal's own oxide, were 92% (0.23 eV) off in r²SCAN, which misses that bar, though the sources themselves scatter by 0.1 to 0.3 eV. The shifts of metal–metal bonds in GaSe and InSe had the right sign and were 33% too small, but are too few for a test. No shift at a vacancy or a hydride was checked.", "series": "XPS shifts: added H atoms in amorphous In–Ga–Zn oxide (In:Ga:Zn = 1:3:2)", "cell": {"name": "cell 4, site 126, from a later search", "atoms_with_no_defect": "In12 Ga36 Zn24 O96", "side_Å": 12.92, "film's_density_g/cm³": 5.48}, "charge": "+1", "hydrogen_is": "a hydroxyl", "atoms_within_4_Å_of_the_defect_or_described_below,_by_their_numbers_in_this_cell,_xyz_in_Å": "H 168: 0.00 0.00 0.00; O 76: 0.55 0.36 -0.75; O 132: -1.04 -0.73 0.91; Ga 18: -2.21 -0.44 -0.52; Zn 63: 2.25 -0.63 -0.34; Zn 64: 0.01 2.13 -1.19; Ga 47: 0.01 -2.24 1.42; Zn 51: 0.25 -0.58 -2.59; O 84: 0.45 2.07 1.67; O 81: 1.80 -1.75 1.24; O 75: -1.51 -1.42 -1.90; In 0: -1.19 0.93 2.40; O 109: -2.57 1.23 -1.13; O 99: 2.09 -1.34 -2.14; O 139: 3.14 0.97 0.38; Ga 44: 2.25 1.66 1.83; O 150: -0.36 1.35 -3.11; O 82: -0.32 -3.48 0.00; O 117: -0.02 -0.28 3.61; O 163: -1.01 3.55 -0.37; Ga 29: -1.41 -3.18 -1.47; O 161: -2.98 1.63 1.65; O 126: 1.76 2.80 -2.12", "atoms": [{"line": "O 1s of atom 76", "is": "a hydroxyl's O", "neighbours_(and_how_many_O_each_metal_has)": "Zn at 1.91 Å (4 O), Zn at 2.01 Å (4 O), Zn at 2.09 Å (5 O); H at 0.993 Å", "from_the_defect_Å": 0.99, "in_the_perfect_film": "Zn at 1.89 Å (4 O), Zn at 1.92 Å (4 O), Zn at 2.03 Å (4 O), Ga at 2.07 Å (5 O)", "moved_from_there_Å": 0.52, "initial-state_shift_in_r²SCAN_eV": 0.1, "of_which_the_change_from_the_perfect_film_eV": 0.53, "shift_with_the_hole_eV": {"r²SCAN": 0.58, "LAK": 0.65, "HSE06": 0.53}}, {"line": "Ga 2p of atom 18", "is": "the most changed metal within 4 Å", "neighbours": "O at 1.82, 1.84, 1.87 and 1.89 Å; nearest metal Zn at 2.81 Å", "from_the_defect_Å": 2.32, "in_the_perfect_film": "O at 1.82, 1.84, 1.85, 2.07 and 2.21 Å; nearest metal Zn at 2.93 Å", "moved_from_there_Å": 0.53, "initial-state_shift_in_r²SCAN_eV": -0.01, "of_which_the_change_from_the_perfect_film_eV": 0.42, "shift_with_the_hole_eV": {"r²SCAN": -0.03, "LAK": -0.04, "HSE06": -0.04}}], "other_atoms_within_4_Å": {"columns": "the atom (and its neighbours), its distance from the defect in Å, its initial-state shift in r²SCAN, and the change in that from the perfect film, in eV", "rows": ["O 132 (InGa2) 1.56 0.16 0.49", "Zn 63 (4 O) 2.36 0.09 0.21", "Zn 64 (4 O) 2.44 0.46 0.02", "Ga 47 (4 O) 2.65 0.12 0.24", "Zn 51 (5 O, was 4 O) 2.67 -0.13 -0.26", "O 84 (InGaZn, was InGaZn2) 2.70 -0.18 -0.43", "O 81 (Ga2Zn) 2.80 0.04 0.04", "O 75 (Ga2Zn) 2.82 0.10 0.20", "In 0 (6 O) 2.83 -0.38 0.03", "O 109 (GaZn2) 3.07 -0.41 0.23", "O 99 (GaZn2) 3.28 -0.32 0.15", "O 139 (GaZn2) 3.31 -0.07 0.07", "Ga 44 (4 O) 3.35 -0.17 -0.09", "O 150 (GaZn3, was Ga2Zn) 3.41 -0.14 -0.14", "O 82 (Ga3) 3.49 0.27 0.04", "O 117 (In2Ga) 3.62 -0.54 0.11", "O 163 (GaZn3) 3.71 0.57 0.16", "Ga 29 (4 O) 3.78 0.30 0.05", "O 161 (In2Zn, was In2Zn2) 3.78 -0.64 -0.13", "O 126 (InGaZn2) 3.93 0.26 -0.17"]}, "initial-state_shifts_in_r²SCAN_of_the_cell's_95_O_other_than_a_hydroxyl's": {"mean_change_from_the_perfect_film_of_the_13_within_4_Å_eV": 0.05, "greatest_eV": {"here": 0.92, "at_the_same_sites_in_the_perfect_film": 0.98}, "number_over_+0.8_eV": {"here": 2, "at_the_same_sites_in_the_perfect_film": 1}}, "rough_addition_to_the_shifts_beside_the_defect_if_it_were_alone,_with_no_background_or_free_carriers,_as_a_point_charge_in_the_film's_calculated_static_permittivity_eV": 0.23, "mean_seconds_for_one_hole_on_16_vCPUs,_with_the_last_two_starting_from_r²SCAN's_orbitals": {"the start in PBEsol": 276, "r²SCAN": 445, "LAK": 362, "HSE06": 2744}, "run_times": ["r²SCAN ground state, with core levels and field gradients, in VASP, 2 runs (168 to 169 atoms): 480 to 820 s each on 16 vCPUs (AMD EPYC, Intel Xeon).", "single points with a core hole in r²SCAN, then LAK, then HSE06, in VASP, 2 runs (169 atoms): 3,642 to 4,015 s each on 16 vCPUs (Intel Xeon).", "LAK ground state, with core levels and field gradients, in VASP (169 atoms): 666 s on 16 vCPUs (Intel Xeon).", "HSE06 ground state, with core levels and field gradients, in VASP (169 atoms): 4,412 s on 16 vCPUs (AMD EPYC)."]}